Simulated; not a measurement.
{"formula": "Ca3Cr2O8", "space_group": "C2", "property": "magnetic ground state among collinear orders", "method": {"name": "r²SCAN+U (U = 1 eV on Cr)", "program": "dft", "known_error": "On oxides and halides with a U in our tests, it told rightly whether a magnet has a net moment or is an antiferromagnet in 158 of 184, missed measured ordered moments by 0.3 μB on average, and gave an order to 10 of 11 that really have none. Its competing phases and elements may have used one too. Put on one zero, their energies agreed within 0.13 meV per atom in nine of ten, but about one magnetic run in fifty ended in another state."}, "notes": ["The moments are spins alone, and a site's is that within a sphere whose radius is about 0.4 of its atom's shortest bond.", "With a U, an order of the d orbitals can distort a crystal far more than it really does."], "caution": "Some of these results are doubtful; see the notes after them.", "structure": {"cell": {"a": 9.536, "b": 5.368, "c": 7.102, "beta": 116.85}, "sites": [["Ca", "2a", 0, 0, 0], ["Ca", "4c", 0.1988, 0.0576, 0.5973], ["Cr", "4c", 0.0971, 0.5557, 0.7893], ["O", "4c", 0.0063, 0.2774, 0.7061], ["O", "4c", 0.0418, 0.7818, 0.321], ["O", "4c", 0.1734, 0.6197, 0.0471], ["O", "4c", 0.2401, 0.5942, 0.7087]], "relaxed_in": "r²SCAN+U (U = 1 eV on Cr)", "starting_structure": "a guess, made by putting other elements into another crystal's structure, and relaxing or resizing it with learned potentials"}, "values": {"magnetic_order": "ferromagnetic", "kind_of_order_is_decided_in_this_method": true, "net_moment_μB_per_formula_unit": 2.0, "magnetisation_T": 0.14, "site_moments_μB": {"Cr": 0.78}, "list_of_orders": [{"order": "parallel spins", "energy_meV_per_magnetic_atom": 0}, {"order": "spins opposed in none of the Cr–Cr pairs at 3.67 Å, none at 4.10 Å and all at 4.17 Å", "energy_meV_per_magnetic_atom": 1.9}, {"order": "spins opposed in none of the Cr–Cr pairs at 3.67 Å, all at 4.10 Å and none at 4.17 Å", "energy_meV_per_magnetic_atom": 3.1}, {"order": "spins opposed in none of the Cr–Cr pairs at 3.67 Å, half at 4.10 Å and none at 4.17 Å", "energy_meV_per_magnetic_atom": 3.5}, {"order": "spins opposed in all of the Cr–Cr pairs at 3.67 Å, none at 4.10 Å and none at 4.17 Å", "energy_meV_per_magnetic_atom": 6.3}]}, "ground_state": {"method": "r²SCAN+U", "program": "dft", "energy_above_hull_meV_per_atom": 52}, "notes_on_the_results": {"notes": ["By their coarse meshes of k-points, the list's energies can be several meV off.", "The crystal's relaxation began in space group R-3m with 13 atoms in the primitive cell, and didn't keep that symmetry.", "This is the lowest state found from 11 collinear starts. The list's distances and energies, per Cr, are from rougher runs with fewer k-points, on the structure relaxed from parallel spins. With the full k-points, and relaxed only where that promised a gain, the best other state lies 1.9 meV per Cr higher. The list leaves out further states, from +3.6 up.", "The electrons with a U may settle in several states, and this is the lowest that a search found in this cell. The orbitals with a U have less symmetry than the starting structure, and the atoms were free to follow. A run that starts from free atoms' orbitals, with high parallel spins, ends instead in a metal. That lies 9 meV per atom above the lowest state that a search of the orbitals finds, with both on a starting guess that a learned potential had relaxed and DFT hadn't.", "In our tests on oxides of tetravalent or pentavalent Cr, so narrow a gap in r²SCAN with a U was typically a quarter of HSE06's. So it may be several times too narrow, though the only one that we could set against measurement was too wide."]}}